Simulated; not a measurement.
{"formula": "Ca2Ir3O8", "space_group": "R-3m", "property": "plasma frequency and Fermi velocity", "method": {"name": "r²SCAN", "program": "The DFT code and BoltzTraP2 26.3.1", "known_error": "In our tests on 28 metals, its plasma frequencies missed the measured ones by 13% in the median and were mostly too high, most of all in the magnets Fe and FeSn, at 1.7 and 2.6 times the measured."}, "notes": ["BoltzTraP2 interpolated the bands from 2496 irreducible k-points. The sums over the Fermi surface are at 300 K, without spin–orbit coupling. The plasma frequency is Drude's, unscreened. All electrons are taken to have one mean free path λ, which isn't calculated. Correlations that make electrons heavier are left out.", "These are the figures of the magnetic order that is given, and can change much with that order.", "The remaining notes are on the crystal's structure and ground state.", "Without a U, r²SCAN can turn an insulating oxide or halide with moments into a metal.", "r²SCAN can give a metal moments that are too large, or that the real one lacks, and can choose the wrong order."], "caution": "Some of these results are doubtful; see the notes after them.", "values": {"plasma_frequency_eV": 1.03, "rms_fermi_velocity_1e5_m_per_s": 1.61, "resistivity_times_mean_free_path_1e-16_ohm_m2": 82.1, "lowest_plasma_frequency_eV": 0.32, "highest_plasma_frequency_eV": 1.24, "resistivity_times_mean_free_path_along_best_axis_1e-16_ohm_m2": 58.2, "resistivity_times_mean_free_path_along_worst_axis_1e-16_ohm_m2": 466, "spin_polarisation_of_current_percent": -47}, "structure": {"cell": {"a": 6.268, "c": 14.942}, "sites": [["Ca", "6c", 0, 0, 0.354], ["Ir", "9d", 0.5, 0, 0.5], ["O", "6c", 0, 0, 0.1054], ["O", "18h", 0.1488, 0.8512, 0.235]], "relaxed_in": "r²SCAN", "starting_structure": "a calculated one, made by putting other elements into a structure from the Materials Project or the Crystallography Open Database and relaxing it with the learned potential PET-OMat"}, "ground_state": {"method": "r²SCAN", "program": "dft", "energy_above_hull_meV_per_atom": 56, "magnetic_order": "ferromagnetic"}, "notes_on_the_results": {"notes": ["The plasma frequency is 1.24 eV in the ab plane and 0.32 along c, with a root mean square of 1.03.", "The resistivity times λ is 58.2 × 10⁻¹⁶ Ω m² in the ab plane and 466 along c, with a harmonic mean of 82.1.", "The mean plasma frequency is 0.53 eV for the majority spin and 0.88 eV for the minority spin, which add in squares. In these sums the two spins have 0.03 and 0.18 states per eV and atom, with root-mean-square velocities of 2.30 and 1.48 × 10⁵ m/s. With one relaxation time, the current's spin polarisation is 47%, in favour of the minority spin.", "In this method it has few carriers, whose number rests on a slight overlap of the bands, so these figures are only rough.", "The remaining notes are on the crystal's structure and ground state.", "Spin–orbit coupling takes the ground state's density of states at the Fermi level from 0.23 to 0.43 per eV per atom."]}, "run_times": {"this_property": ["r²SCAN single point with band energies, 11 runs (13 atoms, 8×8×8 k-mesh, spin-polarised): from 15 s (bands at 55 k-points) to 38 s (bands at 891 k-points) on 16 vCPUs (AMD EPYC), summing to 4.7 min.", "BoltzTraP2, band interpolation and Boltzmann transport, 5 runs (13 atoms, 9 bands): from 4 s (55 irreducible k-points) to 36 s (2,496 irreducible k-points) on 4 vCPUs (Intel Xeon), summing to 63 s.", "Together these used 80 vCPU-minutes."]}}